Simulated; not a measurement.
{"formula": "Hg3As2Br2", "space_group": "P-1", "property": "band gap", "method": {"name": "HSE06, without phonons or spin–orbit coupling, but for the values that name the coupling", "program": "dft", "known_error": "In our tests on 150 semiconductors to which it gave 1 to 4 eV, HSE06 missed the measured gap by 0.3 eV on average, and was up to about 1 eV too narrow in ionic ones."}, "notes": ["HSE06's band edges were sought on its k-mesh, at points where the ground state's bands lie at or near their edges, and where its own levels pointed to a narrower gap. So a place that symmetry doesn't fix is usually taken from those bands, and is only rough.", "The change that spin–orbit coupling makes to the gap is from HSE06 made self-consistent with it.", "Coordinates of k are in the reciprocal axes of the conventional cell."], "caution": "The crystal's structure or ground state is in some doubt; see the notes after the results.", "values": {"band_gap_eV": 1.45, "gap_type": "indirect", "valence_top_at": "near k = (0.14, 0.42, −0.13)", "conduction_bottom_at": "zone-boundary point k = (0.5, 0, 0.5)", "least_direct_gap_eV": 1.87, "least_direct_gap_at": "near k = (0.11, 0.3, −0.48)", "band_gap_with_spin_orbit_eV": 1.46, "least_direct_gap_with_spin_orbit_eV": 1.89}, "structure": {"cell": {"a": 4.299, "b": 6.108, "c": 8.595, "alpha": 121.47, "beta": 86.99, "gamma": 92.7}, "sites": [["Hg", "1a", 0, 0, 0], ["Hg", "2i", 0.2033, 0.6496, 0.3551], ["As", "2i", 0.1691, 0.5461, -0.0997], ["Br", "2i", 0.5123, 0.8619, 0.6519]], "relaxed_in": "r²SCAN+rVV10", "starting_structure": "a calculated one from the Alexandria database"}, "ground_state": {"method": "r²SCAN+rVV10", "program": "dft", "energy_above_hull_meV_per_atom": 26, "band_gap_eV": 1.02, "band_gap_with_spin_orbit_eV": 1.03, "magnetic_order": "none"}, "notes_on_the_results": {"notes": ["The remaining notes are on the crystal's structure and ground state.", "The crystal's relaxation moved far from the starting structure."]}, "run_times": {"this_property": ["HSE06 single point with band energies, 2 runs (7 atoms): 11 s (24 k-points, bands at 2 k-points) and 29 s (96 k-points, bands at 6 k-points) on 16 vCPUs (Intel Xeon).", "HSE06+SOC single point with band energies (7 atoms, 24 k-points, bands at 2 k-points): 95 s on 16 vCPUs (Intel Xeon).", "Together these used 36 vCPU-minutes."]}}